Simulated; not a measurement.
{"material": "amorphous SiO₂/largely crystalline HfO₂ with an oxide layer of 50% V and 50% Y, at 3.6×10¹⁴ cations/cm²", "family": "thinner and thicker dipole layers between amorphous silica and largely crystalline hafnia", "design": {"dopant": "V", "codopant": "Y", "share": 50, "cations": 4}, "added_cations_1e14_per_cm2": {"V": 1.81, "Y": 1.81}, "method": "Learned potentials made this structure. NEP89 quenched the two films, and PET-MAD relaxed them, and then, with every mass set to 25 u, melted the middle of the stack at 5000 K, held it at 3200 K for 4.5 ps, cooled it to 1400 K in 9 ps and then to 100 K, and relaxed it. r²SCAN at 500 eV (PAW, Γ point, dipole correction) then relaxed it for up to 12 steps, towards 0.12 eV/Å. Atoms tagged 0 stayed where the potentials put them, and those tagged 2 moved as one body. The undoped stacks' and crystalline oxides' values were calculated beforehand in the DFT code, with the same PAW files. A threshold shift is the vacuum step of a blank, which is the same stack with a layer of HfO₂, less this stack's. The blank's layer has as many cations as this one. What HSE06 adds to the blank is taken from a blank with eight. No cell was tested for whether bonds still join the silica to the hafnia.", "check_against_measurements": "At this dose the method failed its check. With La, Al and Y, mean shifts from the blank were 0.165 V off, where predicting no shift gives 0.166, though the three came out in the measured order. From the stack with no layer, which wasn't the check's zero, they were 0.05 V off. The measured values were interpolated or scaled from other doses, and the other elements and quantities are unchecked at this one. No measured shift was compared for V. Measured with Y alone, in other stacks: −0.14 V for 0.1 nm of its oxide, and −0.22 V for 0.7 nm (Zheng et al., IEEE Transactions on Electron Devices, 2022).", "limits": "There is no silicon channel, gate metal or fixed charge, and the layer was put at the interface by hand. The potentials have no explicit long-range electrostatics. PET-MAD's energies favour large dipoles more than r²SCAN's do, so it probably exaggerates differences between layers. The slab's free faces can set its gap. The melt's height is fixed by an assumed volume for each oxide, which the added thickness mostly repeats.", "note": "This is one small glass. Its step scatters from glass to glass by 0.6 to 1.2 V, depending on the layer, so only the mean of many is a prediction. A state's shares are as the DFT code divides it among the atoms, and another division would give other shares.", "zero_of_the_shifts": "The blank only adds HfO₂ to HfO₂, which should shift nothing, yet its vacuum step lies 0.21 ± 0.05 V from that of the stack with no layer, for an unknown cause. So the zero of these shifts is unsure by about that much, and those from the blank were mostly more negative than the measured ones. This layer's mean shift is negative from the blank and positive from the stack with no layer, so the calculation doesn't show which way it moves a threshold.", "threshold_shift_of_all_cells_V": {"mean": -0.202, "standard_error": 0.075, "cells": 128, "mean_from_the_stack_with_no_layer": 0.011}, "r2SCAN": {"vacuum_step_hafnia_less_silica_eV": -1.092, "slab_gap_eV": 2.479, "highest_filled_state_shares": {"Si": 0.0, "O": 0.94, "Hf": 0.05, "V": 0.01, "Y": 0.0}, "lowest_empty_state_shares": {"Si": 0.0, "O": 0.26, "Hf": 0.04, "V": 0.69, "Y": 0.0}, "threshold_shift_V": -0.265, "largest_force_left_eV_per_angstrom": 0.091, "dopants": {"V": {"effective_coordination_number": 3.78, "oxygen_bond_angstrom": 1.75, "share_of_its_oxygens_on_Si": 0.22, "share_of_its_oxygens_on_Hf": 0.67}, "Y": {"effective_coordination_number": 5.36, "oxygen_bond_angstrom": 2.306, "share_of_its_oxygens_on_Si": 0.8, "share_of_its_oxygens_on_Hf": 0.3}}, "Si_O_Si_bridges": 39, "oxygens_on_one_Si": 18, "O_O_bonds": 0}, "structure_from_the_learned_potentials": {"cell_angstrom": [10.5, 10.5, 28.0], "elements": "Si Si O O O O Si Si O Si Si Si O O Si O O O O O Si Si Si O Si Si O O Si Si O Si O O O O O Si Si O O O O O O O O O O O Si O Si O O O Si O O O Si O O O O O O O O Si Si O O O O O O O O Hf Hf O Hf Hf O O Hf O O Hf Hf O O O Hf O O O O O O O Hf O O Hf Hf Hf Hf O O Hf Hf O O O Hf Hf O O O O O O Hf O O Hf Hf O O O O Hf O O Hf O O O Hf O Hf O V Y O O O O Y O O V O O", "tags": "010100010111011111010101011000001110111100011011101101011010000110011010122222112222222112211212121211111112222112212221112122121212211111221111111111111111", "positions_angstrom": [[0.085, 1.847, 6.272], [1.087, 8.194, 9.303], [5.733, 1.923, 8.935], [3.329, 1.398, 11.776], [9.48, 2.924, 5.641], [9.494, 8.159, 6.212], [8.336, 3.964, 6.268], [7.734, 9.777, 11.718], [6.788, 7.422, 5.982], [3.911, 2.862, 11.603], [6.991, 1.696, 9.922], [5.087, 7.618, 15.426], [6.843, 3.628, 5.693], [3.008, 6.7, 11.497], [3.298, 8.242, 11.059], [3.349, 4.18, 12.514], [8.361, 8.858, 10.517], [6.711, 9.084, 12.717], [8.656, 5.58, 6.164], [8.876, 6.867, 13.154], [0.212, 9.227, 6.563], [0.095, 3.566, 11.472], [4.4, 2.756, 8.54], [0.59, 2.198, 12.135], [8.275, 7.118, 6.644], [8.713, 7.44, 9.785], [1.808, 8.938, 10.595], [4.267, 8.167, 5.201], [3.259, 9.254, 5.951], [3.869, 7.798, 8.319], [1.657, 8.867, 5.84], [5.261, 3.991, 5.954], [6.85, 3.426, 16.929], [8.2, 6.207, 10.677], [1.765, 5.75, 13.637], [4.216, 2.88, 5.329], [3.657, 9.218, 12.25], [5.352, 3.334, 16.309], [8.44, 5.66, 12.195], [3.874, 3.302, 10.007], [1.594, 2.156, 5.723], [10.28, 0.24, 6.076], [2.362, 7.375, 8.747], [4.415, 8.148, 9.831], [4.833, 1.776, 16.066], [8.092, 7.309, 8.264], [7.208, 3.105, 10.709], [5.368, 2.708, 12.383], [7.89, 2.519, 13.174], [3.715, 9.208, 7.522], [6.862, 3.368, 12.268], [8.909, 0.031, 12.645], [5.203, 6.975, 5.88], [7.015, 4.935, 12.599], [8.313, 3.641, 7.848], [1.27, 8.853, 13.998], [3.248, 1.55, 15.625], [0.012, 2.103, 7.874], [10.342, 7.284, 9.743], [4.516, 6.73, 7.32], [3.172, 1.799, 6.0], [5.078, 5.465, 5.254], [3.427, 1.845, 7.611], [1.266, 4.694, 11.149], [9.953, 3.454, 9.99], [3.462, 0.288, 5.444], [4.916, 3.97, 7.567], [6.504, 7.178, 14.873], [8.38, 1.45, 9.148], [9.313, 2.744, 8.742], [2.286, 5.417, 12.117], [0.502, 9.185, 8.182], [3.822, 6.78, 14.833], [4.319, 4.303, 20.986], [1.842, 2.547, 22.744], [4.651, 6.052, 22.798], [9.901, 2.545, 22.799], [1.842, 6.05, 22.745], [3.106, 0.702, 14.289], [1.552, 7.351, 15.093], [3.208, 9.549, 21.271], [7.091, 9.551, 22.743], [5.796, 7.798, 22.373], [0.545, 4.294, 22.374], [4.319, 0.8, 20.987], [1.791, 7.8, 20.785], [0.544, 7.796, 22.372], [2.731, 0.649, 16.922], [4.438, 4.083, 17.476], [0.547, 0.795, 22.374], [8.459, 9.548, 21.271], [2.179, 5.376, 16.38], [2.94, 6.075, 19.139], [9.571, 0.797, 20.986], [3.953, 9.412, 17.24], [7.041, 7.796, 20.786], [0.691, 2.958, 17.967], [1.842, 9.548, 22.744], [10.345, 0.654, 17.875], [7.093, 6.051, 22.746], [8.049, 7.66, 17.059], [2.706, 9.566, 19.02], [6.288, 4.028, 18.832], [5.476, 2.284, 19.148], [9.181, 4.659, 17.068], [1.672, 7.674, 18.703], [2.308, 4.399, 18.173], [3.208, 6.052, 21.271], [5.794, 0.798, 22.374], [4.65, 9.548, 22.798], [7.089, 2.548, 22.743], [8.411, 7.711, 14.876], [9.111, 9.625, 17.355], [9.902, 6.046, 22.796], [1.791, 4.299, 20.788], [5.494, 9.66, 18.515], [8.458, 2.546, 21.272], [8.458, 6.046, 21.271], [4.648, 2.552, 22.799], [8.022, 9.494, 19.131], [2.877, 2.604, 19.148], [10.414, 8.338, 18.205], [9.569, 4.294, 20.987], [9.331, 1.867, 15.334], [3.208, 2.551, 21.271], [7.041, 0.798, 20.787], [6.901, 0.658, 14.551], [5.793, 4.3, 22.375], [9.242, 2.468, 17.321], [7.039, 4.3, 20.788], [5.874, 5.965, 19.001], [1.791, 0.801, 20.786], [9.57, 7.797, 20.984], [6.67, 7.671, 18.622], [8.465, 6.277, 19.063], [0.557, 5.856, 18.37], [6.682, 0.791, 18.803], [7.871, 0.809, 17.239], [4.32, 7.8, 20.984], [9.901, 9.546, 22.798], [1.654, 1.141, 18.645], [10.146, 6.915, 15.818], [3.23, 4.733, 14.83], [8.948, 9.54, 15.326], [8.386, 1.108, 14.081], [1.654, 0.22, 12.646], [6.789, 0.47, 10.992], [2.386, 8.166, 16.83], [9.533, 4.471, 12.316], [2.525, 2.961, 15.504], [5.072, 10.495, 13.251], [4.697, 9.237, 15.272], [8.159, 2.629, 19.104], [9.516, 6.189, 17.637], [5.115, 4.128, 14.936], [5.109, 7.628, 17.089]]}, "structure_after_r2SCAN": {"cell_angstrom": [10.5, 10.5, 28.0], "elements": "Si Si O O O O Si Si O Si Si Si O O Si O O O O O Si Si Si O Si Si O O Si Si O Si O O O O O Si Si O O O O O O O O O O O Si O Si O O O Si O O O Si O O O O O O O O Si Si O O O O O O O O Hf Hf O Hf Hf O O Hf O O Hf Hf O O O Hf O O O O O O O Hf O O Hf Hf Hf Hf O O Hf Hf O O O Hf Hf O O O O O O Hf O O Hf Hf O O O O Hf O O Hf O O O Hf O Hf O V Y O O O O Y O O V O O", "tags": "010100010111011111010101011000001110111100011011101101011010000110011010122222112222222112211212121211111112222112212221112122121212211111221111111111111111", "positions_angstrom": [[0.085, 1.847, 6.272], [1.113, 8.224, 9.314], [5.733, 1.923, 8.935], [3.317, 1.435, 11.639], [9.48, 2.924, 5.641], [9.494, 8.159, 6.212], [8.336, 3.964, 6.268], [7.854, 9.899, 11.667], [6.788, 7.422, 5.982], [3.846, 2.935, 11.531], [6.982, 1.724, 9.918], [4.78, 7.907, 15.22], [6.843, 3.628, 5.693], [3.026, 6.762, 11.443], [3.365, 8.294, 11.03], [3.246, 4.237, 12.388], [8.353, 8.928, 10.457], [7.005, 9.185, 12.848], [8.656, 5.58, 6.164], [8.74, 6.923, 13.169], [0.212, 9.227, 6.563], [0.063, 3.718, 11.408], [4.4, 2.756, 8.54], [0.611, 2.369, 12.048], [8.275, 7.118, 6.644], [8.72, 7.488, 9.772], [1.879, 9.013, 10.556], [4.267, 8.167, 5.201], [3.259, 9.254, 5.951], [3.869, 7.798, 8.319], [1.657, 8.867, 5.84], [5.261, 3.991, 5.954], [6.634, 3.755, 16.629], [8.173, 6.281, 10.668], [1.628, 5.864, 13.483], [4.216, 2.88, 5.329], [3.826, 9.244, 12.194], [5.157, 3.608, 15.981], [8.38, 5.72, 12.181], [3.84, 3.365, 9.946], [1.594, 2.156, 5.723], [10.28, 0.24, 6.076], [2.362, 7.375, 8.747], [4.46, 8.16, 9.796], [4.594, 2.046, 15.837], [8.092, 7.309, 8.264], [7.118, 3.188, 10.605], [5.311, 2.75, 12.309], [7.907, 2.547, 12.939], [3.715, 9.208, 7.522], [6.809, 3.422, 12.173], [9.046, 0.214, 12.452], [5.203, 6.975, 5.88], [6.96, 4.977, 12.536], [8.313, 3.641, 7.848], [1.095, 9.017, 13.689], [3.003, 1.838, 15.382], [0.012, 2.103, 7.874], [10.354, 7.352, 9.796], [4.516, 6.73, 7.32], [3.172, 1.799, 6.0], [5.078, 5.465, 5.254], [3.427, 1.845, 7.611], [1.197, 4.852, 11.001], [9.889, 3.54, 9.958], [3.462, 0.288, 5.444], [4.916, 3.97, 7.567], [6.154, 7.375, 14.642], [8.394, 1.454, 9.19], [9.313, 2.744, 8.742], [2.233, 5.498, 12.005], [0.502, 9.185, 8.182], [3.498, 7.074, 14.692], [3.959, 4.695, 20.689], [1.483, 2.94, 22.447], [4.292, 6.445, 22.501], [9.541, 2.937, 22.502], [1.483, 6.442, 22.448], [2.919, 0.915, 14.091], [1.257, 7.551, 14.856], [2.849, 9.942, 20.974], [6.732, 9.943, 22.446], [5.437, 8.191, 22.076], [0.185, 4.687, 22.076], [3.959, 1.193, 20.69], [1.431, 8.192, 20.488], [0.184, 8.188, 22.075], [2.443, 0.976, 16.676], [4.148, 4.466, 16.988], [0.187, 1.188, 22.077], [8.1, 9.94, 20.974], [1.792, 5.674, 16.207], [2.584, 6.467, 18.87], [9.211, 1.189, 20.689], [3.617, 9.727, 16.988], [6.682, 8.188, 20.488], [0.338, 3.333, 17.748], [1.483, 9.94, 22.447], [10.017, 1.035, 17.648], [6.733, 6.443, 22.448], [7.669, 8.152, 16.71], [2.367, 9.922, 18.747], [6.02, 4.444, 18.515], [5.164, 2.727, 18.824], [8.887, 5.044, 16.763], [1.303, 8.046, 18.424], [1.875, 4.772, 18.0], [2.848, 6.444, 20.974], [5.434, 1.191, 22.076], [4.291, 9.941, 22.501], [6.729, 2.94, 22.446], [7.965, 8.148, 14.491], [8.788, 10.002, 17.096], [9.542, 6.438, 22.499], [1.432, 4.691, 20.491], [5.137, 10.037, 18.255], [8.098, 2.938, 20.975], [8.099, 6.439, 20.974], [4.289, 2.944, 22.502], [7.67, 9.888, 18.852], [2.558, 2.979, 18.85], [10.047, 8.717, 17.977], [9.209, 4.687, 20.69], [9.176, 2.135, 15.152], [2.849, 2.943, 20.974], [6.681, 1.19, 20.49], [6.744, 0.945, 14.386], [5.434, 4.692, 22.077], [8.911, 2.858, 17.077], [6.679, 4.692, 20.491], [5.508, 6.334, 18.74], [1.432, 1.193, 20.489], [9.21, 8.19, 20.687], [6.349, 8.031, 18.338], [8.062, 6.677, 18.712], [0.174, 6.228, 18.163], [6.311, 1.17, 18.506], [7.548, 1.189, 16.982], [3.96, 8.193, 20.687], [9.541, 9.938, 22.501], [1.33, 1.503, 18.361], [9.83, 7.316, 15.643], [3.053, 5.001, 14.803], [8.769, 9.959, 15.039], [8.316, 1.185, 14.004], [1.486, 0.364, 12.446], [6.763, 0.498, 11.006], [2.037, 8.494, 16.557], [9.525, 4.591, 12.298], [2.234, 3.214, 15.226], [4.936, 10.788, 13.12], [4.503, 9.535, 15.054], [7.841, 3.036, 18.837], [9.203, 6.588, 17.296], [4.924, 4.323, 14.573], [4.767, 7.95, 16.874]]}, "run_times": ["melt and quench of 2 cells with the learned potential PET-MAD, 64 runs (156 atoms): 1,928 to 7,287 s each on 4 vCPUs (AMD EPYC, Intel Xeon).", "r²SCAN relaxation, 128 runs (156 atoms): 80 to 894 s each on 16 vCPUs (AMD EPYC, Intel Xeon).", "HSE06 single point, 4 runs (156 atoms): 507 to 569 s each on 16 vCPUs (AMD EPYC)."]}